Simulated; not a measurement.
{"formula": "Ca4Mg[B4O6(OH)6](CO3)2", "space_group": "C2/m", "property": "band gap under pressure", "method": {"name": "r²SCAN+rVV10, from cells of slightly less and more volume with the shape and atoms relaxed, at 0 K", "program": "dft", "known_error": "In our tests of r²SCAN on nine mostly stiff crystals without moments, the gap's dE/d ln V was on average 1.0 eV from the measured one and its dE/dP 7 meV per GPa, though a soft crystal's error per GPa can be many times that."}, "notes": ["The remaining notes are on the crystal's structure and ground state.", "The gap in r²SCAN+rVV10 is typically 20 to 30% too narrow, by our tests."], "caution": "Some of these results are doubtful; see the notes after them.", "structure": {"cell": {"a": 17.284, "b": 8.53, "c": 4.447, "beta": 101.36}, "sites": [["Ca", "8j", 0.1569, 0.2332, 0.1441], ["Mg", "2a", 0, 0, 0], ["H", "4i", 0.2181, 0, 0.6792], ["H", "8j", 0.0073, 0.3967, 0.2107], ["B", "4h", 0, 0.2288, 0.5], ["B", "4i", 0.099, 0, 0.614], ["C", "4i", 0.3102, 0, 0.2543], ["O", "4i", 0.1025, 0, 0.3029], ["O", "4i", 0.1804, 0, 0.8138], ["O", "4i", 0.3533, 0, 0.0501], ["O", "8j", 0.0455, 0.3271, 0.3255], ["O", "8j", 0.0569, 0.138, 0.7189], ["O", "8j", 0.2128, 0.3679, 0.6494]], "relaxed_in": "r²SCAN+rVV10", "starting_structure": "a calculated one from the Materials Project"}, "values": {"gap_slope_with_pressure_meV_per_GPa": 164, "gap_slope_with_log_volume_eV": -10.7, "least_direct_gap_slope_with_log_volume_eV": -9.76, "hydrostatic_bulk_modulus_GPa": 64.9}, "ground_state": {"method": "r²SCAN+rVV10", "program": "dft", "energy_above_hull_meV_per_atom": 32, "band_gap_eV": 5.41, "magnetic_order": "none"}, "notes_on_the_results": {"notes": ["With 2% less and more volume (steps of 0.02 in ln V), and the shape and atoms relaxed, the pressure changes by +1.35 and −1.25 GPa, which is a bulk modulus of 64.9 GPa. Each 1% of volume changes a by 0.54%, b by 0.25% and c by 0.21%, and the angles too.", "The r²SCAN+rVV10 gap changes by +217 meV when squeezed and by −209 meV when stretched, so dE/d ln V is −10.67 eV and dE/dP is 164.3 meV per GPa.", "The least direct gap changes by +199 meV when squeezed and by −191 meV when stretched, so its dE/d ln V is −9.76 eV and its dE/dP is 150.3 meV per GPa.", "A small strain leads to a lower energy, so the structure may be unstable, and these results are for it with its symmetry kept."]}, "run_times": {"this_property": ["r²SCAN+rVV10 relaxation in a fixed cell, 7 runs (35 atoms, 135 k-points): from 19 s (4 steps) to 48 s (7 steps) on 16 vCPUs, summing to 3.9 min.", "r²SCAN+rVV10 single point with band energies, 3 runs (35 atoms, 32 k-points): from 8 s to 12 s (both of those: bands at 37 k-points) on 16 vCPUs (AMD EPYC), summing to 29 s.", "Together these used 70 vCPU-minutes."]}}